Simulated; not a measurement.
{"step": "SiH3N(CH3)2* → SiH2N(CH3)2* + H*", "covered_by": "Si*, 21 in the cell, or 13.7 a nm²", "face": "NbSi₂(10-12)", "about": "Part of a network of reactions for the thermal atomic layer deposition of NbSi2 on itself. The slab was cut from the crystal at rev-vdW-DF2's lattice (a = 4.810, c = 6.607 Å), and is 7.6 Å thick, with its lowest 52% of atoms held and Si outermost. In rev-vdW-DF2 it had the lowest surface energy, by only 1 to 3%, of 24 endings of 6 low-index faces that aren't polar, each in its smallest cell, at chemical potentials midway between those of the film's equilibria with its two neighbouring solids. In rev-vdW-DF2's tests of this slab with Cl, CO and an adatom, a finer k-mesh than the energies' moved an energy of adsorption by up to 0.006 eV (0.5%), a wider cell (where the site was the same) by 0.01 eV (1.0%), and more held layers by 0.03 eV (2.5%), where the percentages are of those energies' mean size.", "method": "Plane-wave PAW DFT in our DFT code. rev-vdW-DF2 made the structures and vibrations, from starts that learned potentials proposed, and r²SCAN+rVV10, optB88-vdW and RPBE are single points on those structures. optB88-vdW is close kin to rev-vdW-DF2, so their agreement shows little. RPBE has no dispersion, so it binds large fragments too weakly, to the slab and to each other. A star marks what is adsorbed. Energies are electronic, with no zero-point energy unless they say so. PET-MAD ran with D3 dispersion. The slab is Nb27Si60, with its lowest 45 atoms held, in a cell of 1.53 nm² by 27.5 Å, with a dipole correction. Its k-mesh is 2×2 shifted for structures and 3×3 shifted for energies, which are extrapolated from a Gaussian smearing of 0.2 eV. Each energy had a search for lower electronic states. rev-vdW-DF2's also tested for a magnet, and the other methods have spin only where it found one. In a bond or a structure the slab's atoms are marked (s) and the layer's (l), and z is from the slab's highest atom under the layer alone. Atoms count as bonded within 1.22 times the sum of their covalent radii plus 0.1 Å, and hollows of different stacking aren't told apart. Wavenumbers are with the slab held still, so by the reduced mass the stretch of a bond to one of its atoms is too low, by up to about half where that atom is much the lighter. The layer is held still too, so the stretch of a heavy atom's bond to one of its light atoms can be several times too low. The layer serves as the surface. Its atoms stay near their places in the lowest arrangement found in which all touch the slab, and none of the slab's moves by over about 1.8 Å. Each energy is taken against that layer alone. Whatever the equation names is added to the whole layer. Whether such a layer would form, or last at a process's temperature, isn't tested here. Each reactant and product is at its lowest found, in a cell of its own with the whole layer. But SiH3N(CH3)2* was sought by landing the free molecule, so a lower form may lie behind a barrier. A path may pass through such a form, and the values still count from the given one.", "the_layer_alone_in_rev-vdW-DF2": {"copies_by_their_bonds": {"Si to 1 Nb and 1 Si": 9, "Si to 1 Si": 4, "Si to 2 Nb and 2 Si": 2, "Si to 1 Nb and 3 Si": 2, "Si to 1 Nb and 2 Si": 2, "Si to 2 Nb and 1 Si": 1, "Si to 2 Si": 1}, "contacts_of_bonding_length_between_copies": {"Si–Si": 29}}, "search": "The learned potential PET-MAD began 18 scans and 40 guesses with the bonds half made, and refined the lowest. DFT tried 2 of its lowest paths, and a lower one may exist. Moves between sites are taken to be faster than the step.", "known_errors": ["Against 15 barriers of small molecules on Ru, Rh, Ir and NiAl, derived from measurements (three are those of functionals that match molecular beams, one of them RPBE), the mean absolute error was 0.41 eV (46% of the mean size) in rev-vdW-DF2, 0.50 (55%) in r²SCAN+rVV10, 0.35 (39%) in optB88-vdW and 0.16 (18%) in RPBE. On average rev-vdW-DF2 put the 7 from the gas 0.56 eV (77%) too low, the 5 splittings on the surface 0.29 eV (31%) too low and the 3 recombinations 0.28 eV (22%) too high. In rev-vdW-DF2, 29 differences between them of over 0.2 eV (0.87 on average) were 58% off, and 86% had the right sign. So rev-vdW-DF2 missed our pass mark (0.2 eV and 25%, with differences under 50% off and 85% right in sign). RPBE met it. Trends between faces are barely tested. No measured case had a halogen, a precursor or a large ligand, or was on Mo or a silicide.", "That check is of clean faces. Among spectators only two values were checked, water's binding among O on Ru and CO's barrier to burning among O on Rh (with 0.44 of a layer, against the measured 0.5), and the mean absolute error was 0.18 eV (20% of the mean size) in rev-vdW-DF2, 0.33 (37%) in r²SCAN+rVV10, 0.18 (21%) in optB88-vdW and 0.27 (30%) in RPBE. These are too few for a pass.", "A lower arrangement may exist. A fragment that is no step's reactant has seldom had such a start.", "Of 161 random states and tops on covered faces, a search twice as long from another seed found one lower by over 0.1 eV for 29 (18%), by 1.12 eV at most, and only a higher one for 25. It found one for 1 of the 2 that had none.", "In 14 random cases with no spin in the narrower cells, VASP's r²SCAN+rVV10 gave the saddles' heights over their two ends within 0.008 eV of this program's on average (1.0% of their mean size), and 0.04 eV at worst."], "outcome": "The top is a saddle that was converged on DFT's forces, with a negative curvature along its mode. DFT relaxations from its two sides gave the structures before and after it. Those could stop at 0.05 eV/Å, so either may be a shelf and no true minimum.", "top_above_the_reactants_eV": {"covered": {"rev-vdW-DF2": 0.9, "r²SCAN+rVV10": 1.02, "optB88-vdW": 1.01, "RPBE": 0.73, "range": "0.29 eV, 32% of their mean size (0.12 eV without RPBE)"}, "clean": {"rev-vdW-DF2": 0.06, "r²SCAN+rVV10": 0.06, "optB88-vdW": 0.08, "RPBE": 0.08}}, "top_above_the_free_molecule_eV": {"covered": {"rev-vdW-DF2": -0.06, "r²SCAN+rVV10": -0.1, "optB88-vdW": -0.02, "RPBE": 0.78, "range": "0.88 eV, 367% of their mean size (0.08 eV without RPBE)", "signs": "differ, but only by RPBE's"}, "clean": {"rev-vdW-DF2": -1.64, "r²SCAN+rVV10": -1.78, "optB88-vdW": -1.45, "RPBE": -0.47}}, "rise_of_the_top_from_the_clean_face_eV": {"rev-vdW-DF2": 1.59, "r²SCAN+rVV10": 1.68, "optB88-vdW": 1.43, "RPBE": 1.25, "range": "0.43 eV, 29% of their mean size (0.25 eV without RPBE)", "signs": "agree"}, "rates": {"about": "By transition-state theory, at kT/h over the highest in free energy of the top and the two sides, with no tunnelling, diffusion or count of equivalent paths. Where two fragments meet, a constant is per site, and is to be multiplied by both coverages. The adsorbate's atoms vibrate harmonically on a rigid slab, with imaginary modes and those under 50 cm⁻¹ raised to that, which understates the entropy of what is loosely bound. They leave out the layer's own vibrations and the entropy of its arrangements. The products apart have no energy here, so no rise to them is counted.", "°C": [200, 300, 400], "forward": {"rev-vdW-DF2_zero_point_change_to_the_top_eV": -0.09, "rev-vdW-DF2_prefactor_over_the_top_at_300_°C_per_s": "1.2e+13", "log10_rate_constant_per_s": {"rev-vdW-DF2": [4.4, 6.0, 7.0], "r²SCAN+rVV10": [3.1, 4.9, 6.1], "optB88-vdW": [3.2, 5.0, 6.2], "RPBE": [6.1, 7.4, 8.3], "range": [3.0, 2.5, 2.2], "range_without_RPBE": [1.3, 1.1, 0.9]}}, "from_the_gas": {"about": "Of an ideal gas that is trapped at every collision, and then either leaves or takes this step, on 15 sites a nm².", "collisions_per_site_and_s_at_10_Pa": [9300.0, 8500.0, 7800.0], "log10_chance_per_collision": {"rev-vdW-DF2": [-4.5, -4.5, -4.4], "r²SCAN+rVV10": [-4.1, -4.1, -4.1], "optB88-vdW": [-4.9, -4.8, -4.7], "RPBE": [-13.4, -11.8, -10.7], "range": [9.3, 7.7, 6.6], "range_without_RPBE": [0.8, 0.7, 0.6]}}}, "in_rev-vdW-DF2": {"apart": {"SiH3N(CH3)2*": "N to 1 Si", "H*": "H to 1 Si"}, "along_the_path": {"before": {"eV_against_the_top_on_the_structures_mesh": -0.46, "parting_Si10–H11_Å": 1.49, "bonded": "no bond to the slab"}, "top": {"eV_against_the_top_on_the_structures_mesh": 0.0, "parting_Si10–H11_Å": 1.71, "bonded": "Si to 1 Si; H to 1 Si"}, "after": {"eV_against_the_top_on_the_structures_mesh": -0.42, "parting_Si10–H11_Å": 2.71, "bonded": "Si to 1 Si; H to 1 Si"}}, "at_the_top": {"bonds_to_the_slab_Å": {"Si10–Si(l)": [2.77], "H11–Si(l)": [1.68]}, "own_bonds_Å": {"C1–N5": 1.46, "N5–C6": 1.45, "N5–Si10": 1.73, "Si10–H11": 1.71, "Si10–H12": 1.5, "Si10–H13": 1.49}, "bader_charge_e": -0.15, "bader_charges_e": {"C1": 0.34, "N5": -1.42, "C6": 0.34, "Si10": 2.43}, "work_function_eV": {"the_layer_alone": 4.68, "with_it": 4.37}, "wavenumbers_cm-1": "119i 27 58 85 124 134 196 233 287 305 353 381 602 641 694 760 847 889 977 1045 1071 1119 1167 1261 1392 1415 1417 1427 1432 1439 1460 2101 2148 2869 2877 2932 2939 3007 3016", "structure_Å": "C1 0.00 0.00 4.95; H2 -0.74 -0.81 4.87; H3 -0.07 0.44 5.96; H4 -0.26 0.79 4.22; N5 1.34 -0.51 4.73; C6 2.37 0.52 4.81; H7 3.37 0.08 4.71; H8 2.25 1.29 4.02; H9 2.30 1.03 5.78; Si10 1.64 -2.07 4.05; H11 1.54 -3.11 2.68; H12 0.44 -2.82 4.56; H13 2.96 -2.57 4.54; Si(l) 2.58 -0.95 1.69; Si(l) 1.77 -4.30 1.52"}}, "notes": ["SiH3N(CH3)2* is bound differently on the clean face (N to 1 Si; Si to 2 Nb and 1 Si; H to 1 Nb (×2)), so the two faces' values are of unlike states.", "SiH3N(CH3)2* is taken as it lands from the gas, with no full bond from its Si to the slab. A form with one may be much lower, and may be the one in which it lands on another face.", "The two faces' tops are bound in unlike ways, so their difference includes a change of path."], "doubts": ["Some of these results are doubtful; see the notes after them."], "notes_on_the_results": {"doubts": ["SiH3N(CH3)2* moves distant atoms of the slab or the layer by up to 0.54 Å, so its energy may include a change of the face itself.", "In rev-vdW-DF2 2 of 3 starts of SiH3N(CH3)2* on the clean face didn't stay as they were. The lowest of those became SiH2N(CH3)2* + H*, 0.33 eV below the given state, which may be short-lived.", "On PET-MAD 14 of 112 starts of SiH3N(CH3)2* on the clean face broke up, so it may split as it lands. Its state is only the lowest that stayed whole."]}, "run_times": ["a search for a fragment's layers with the learned potential PET-MAD (120 atoms): 4,608 s on 16 vCPUs (AMD EPYC).", "anneals by molecular dynamics, and relaxations with a learned potential, and not DFT (108 atoms): 109 s on one shared H100.", "relaxations with a learned potential, and not DFT (108 atoms): 1 s on one shared H100.", "rev-vdW-DF2 relaxation of a slab in our DFT code, 5 runs (108 atoms): 69 to 177 s each on 16 vCPUs (AMD EPYC, Intel Xeon).", "rev-vdW-DF2 single point on a slab in our DFT code, with a search for lower electronic states, 4 runs (108 to 121 atoms): 25 to 327 s each on 16 vCPUs (AMD EPYC).", "a search for a fragment's poses with the learned potential PET-MAD (121 atoms): 855 s on 16 vCPUs (AMD EPYC).", "a search for a step's saddles with the learned potential PET-MAD (121 atoms): 1,637 s on 16 vCPUs (AMD EPYC).", "rev-vdW-DF2 search for a saddle and its ends in our DFT code, with the learned potential PET-MAD choosing the steps (121 atoms): 939 s on 16 vCPUs (AMD EPYC).", "r²SCAN+rVV10 single point on a slab in our DFT code, with a search for lower electronic states, 2 runs (108 to 121 atoms): 178 to 526 s each on 16 vCPUs (AMD EPYC, Intel Xeon).", "optB88-vdW single point on a slab in our DFT code, with a search for lower electronic states, 2 runs (108 to 121 atoms): 102 to 140 s each on 16 vCPUs (Intel Xeon).", "RPBE single point on a slab in our DFT code, with a search for lower electronic states, 2 runs (108 to 121 atoms): 75 to 109 s each on 16 vCPUs (Intel Xeon).", "rev-vdW-DF2 force constants of an adsorbate by finite differences in our DFT code, 3 runs (121 atoms): 540 to 966 s each on 16 vCPUs (AMD EPYC, Intel Xeon)."]}